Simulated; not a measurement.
{"formula": "CaYCuSe3", "space_group": "P2_1/m", "property": "spin–orbit splittings at the band edges", "method": {"name": "r²SCAN with spin–orbit coupling", "program": "dft", "known_error": "In our tests on 11 semiconductors with no atom heavier than tellurium, r²SCAN's split-off energies were typically 5% under the measured ones (in Carrier and Wei, arXiv:cond-mat/0403409), while its gaps are usually too narrow, and its spin splittings have had only one test against measurement (Sakano et al., arXiv:1205.3005)."}, "notes": ["The bands, and so the gap, were made self-consistent with spin–orbit coupling, with no atom moved.", "The crystal has an inversion, which with time reversal keeps every level twofold, so no band's spins are split.", "Coordinates of k are in the reciprocal axes of the conventional cell.", "The remaining notes are on the crystal's structure and ground state.", "r²SCAN puts Cu's and Ag's filled d levels too high, so such a compound's gap is typically 0.6 to 1.1 eV too narrow, and can close."], "caution": "The crystal's structure or ground state is in some doubt; see the notes after the results.", "structure": {"cell": {"a": 8.258, "b": 3.987, "c": 8.954, "beta": 102.49}, "sites": [["Ca", "2e", 0.1858, 0.25, 0.244], ["Y", "2e", 0.6741, 0.25, 0.1715], ["Cu", "2e", 0.0793, 0.25, 0.58], ["Se", "2e", 0.0904, 0.25, 0.8588], ["Se", "2e", 0.5759, 0.25, 0.8382], ["Se", "2e", 0.7695, 0.25, 0.4923]], "relaxed_in": "r²SCAN", "starting_structure": "a calculated one from the Open Quantum Materials Database"}, "values": {"r²SCAN_gap_without_the_coupling_eV": 0.82, "r²SCAN_gap_with_the_coupling_eV": 0.81, "valence_top_at": "Γ", "conduction_bottom_at": "zone-boundary point k = (0, 0, 0.5)", "valence_spin_splitting_meV": 0, "valence_spin_splitting_coefficient_α_eV_Å": 0, "conduction_spin_splitting_meV": 0, "conduction_spin_splitting_coefficient_α_eV_Å": 0}, "ground_state": {"method": "r²SCAN", "program": "dft", "energy_above_hull_meV_per_atom": 6, "magnetic_order": "none"}, "notes_on_the_results": {"notes": ["Without the coupling, neither edge is a threefold level that lies clear of the other bands, so no split-off energy is given.", "The remaining notes are on the crystal's structure and ground state.", "The crystal's relaxation moved far from the starting structure.", "The crystal lies 6 meV per atom above another structure of this formula, one from OQMD in space group Pnma."]}, "run_times": {"this_property": ["r²SCAN+SOC single point with band energies (12 atoms, 60 k-points, with a search for the band edges over many further k-points): 14 s on 16 vCPUs (AMD EPYC)."]}}